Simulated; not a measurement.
{"formula": "Rb2NaCrCl6", "space_group": "Fm-3m", "property": "electric field gradients and quadrupole couplings", "method": {"name": "r²SCAN+U+rVV10 (U = 1 eV on Cr)", "program": "dft", "known_error": "In our tests on 74 crystals, none a known magnet or with a U, 83 quadrupole couplings lay typically 10% from the measured ones, but small ones can be far off, and in four salts with nearly degenerate d orbitals Fe's Mössbauer splittings were mostly 1.6 to 3 times too large."}, "notes": ["The gradients are for atoms at rest. Vzz is the tensor's principal value of largest size. A coupling is the size of eQVzz/h, for the isotope's tabulated quadrupole moment Q (Stone, IAEA, INDC(NDS)-0833, 2021).", "The gradients are those of the magnetic state, whose order, uneven filling of the orbitals or slight distortion can give a site a gradient or an asymmetry that the structure's symmetry forbids. Where it makes a site's atoms differ, the largest is given. An NQR line leaves out the hyperfine field of that order, which would split it.", "The remaining notes are on the crystal's structure and ground state.", "In our tests on five chlorides and bromides, the gap in r²SCAN with a U was up to 1.5 eV too narrow.", "r²SCAN+U+rVV10 can choose the wrong magnetic order, or give one to a crystal that really has none."], "structure": {"cell": {"a": 10.052}, "sites": [["Rb", "8c", 0.25, 0.25, 0.25], ["Na", "4a", 0, 0, 0], ["Cr", "4b", 0.5, 0.5, 0.5], ["Cl", "24e", 0.266, 0, 0]], "relaxed_in": "r²SCAN+U+rVV10 (U = 1 eV on Cr)", "starting_structure": "a calculated one from the Materials Project"}, "values": {"sites": {"Rb": {"Vzz_1e21_V_per_m2": 0.0}, "Na": {"Vzz_1e21_V_per_m2": 0.0}, "Cr": {"Vzz_1e21_V_per_m2": 0.0}, "Cl": {"Vzz_1e21_V_per_m2": 11.9, "asymmetry": 0.0, "Vzz_axis": "along ⟨100⟩ (towards a neighbouring Cr)", "isotope": "35Cl", "quadrupole_coupling_size_MHz": 23.5, "highest_NQR_line_MHz": 11.7}}}, "ground_state": {"method": "r²SCAN+U+rVV10", "program": "dft", "energy_above_hull_meV_per_atom": 0, "magnetic_order": "antiferromagnetic"}, "notes_on_the_results": {"notes": ["Among the atoms of Cl, Vzz lies along 3 different directions.", "By Löwdin's projections, Cl's p orbital along the axis of Vzz holds 1.74 electrons, and the two across it 1.94 each on average. These counts move charge from anions to cations, so they compare only between sites with like neighbours, and to about 0.03 electron. In our tests such counts followed large changes of a gradient, but not always those of about 10%.", "The remaining notes are on the crystal's structure and ground state.", "The spins lie 7.1 Å or more apart and hardly couple, so they would be paramagnetic at all but the lowest temperatures."]}, "run_times": {"this_property": ["r²SCAN+U+rVV10 single point with electric field gradients (20 atoms, 108 k-points, spin-polarised): 24 s on 16 vCPUs (AMD EPYC).", "r²SCAN+U+rVV10 single point (20 atoms, 108 k-points, spin-polarised): 24 s on 16 vCPUs (AMD EPYC).", "Together these used 13 vCPU-minutes."]}}